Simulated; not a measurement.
{"formula": "Zr3Ru4In", "space_group": "R-3m", "property": "surface energy and work function", "of": {"face": "(0 1 -1 2)", "terminations": ["half a plane of Ru, with 2 Zr at 0.92 Å, 2 Ru at 1.86 Å and ZrIn at 2.79 Å beneath it as cut", "half a plane of Ru, with ZrIn at 0.91 Å, 2 Ru at 1.84 Å and 2 Zr at 2.78 Å beneath it as cut"]}, "method": {"name": "r²SCAN on a slab", "program": "dft", "known_error": "In our r²SCAN tests, work functions were 0.2 eV too low on average and up to 0.7 (37 faces of 16 crystals), and five elements' mean surface energies within 21% of measurement; compounds' are untested."}, "notes": ["The surface stress is rough: in our test on one face of a metal, it went from 0.8 to 1.9 N/m with the mesh and the thickness.", "The cut leaves half of one plane on each side, and a face that ends in a whole plane can have very different values.", "The cut breaks 24.8 Zr–Ru (2.76 to 2.86 Å), 11.0 Ru–Ru (3.19 to 3.22 Å), 8.3 Ru–In (2.84 Å), 8.3 Zr–In (3.19 Å) and 8.3 Zr–Zr (3.29 Å) bonds per nm², for the two new faces together.", "The slab's two sides differ, so its energy and stress are their means, and any pair of numbers is in the order of the terminations.", "The slab is bare and stoichiometric. A learned potential (PET-OMat) chose its cut and starting positions, from which r²SCAN relaxed it, with its middle held. A reconstruction may have been missed, and no other thickness was tried."], "structure": {"cell": {"a": 4.588, "c": 22.378}, "sites": [["Zr", "3a", 0, 0, 0], ["Zr", "6c", 0, 0, 0.246], ["Ru", "6c", 0, 0, 0.1213], ["Ru", "6c", 0, 0, 0.3731], ["In", "3b", 0, 0, 0.5]], "relaxed_in": "r²SCAN", "starting_structure": "a calculated one from the Alexandria database", "slab": {"atoms": 24, "thickness_A": 11.2, "surface_cell": {"a": 4.59, "b": 7.92, "gamma": 90.0}}}, "values": {"mean_surface_energy_J_per_m2": 2.47, "work_function_eV": [3.64, 4.08], "mean_tensile_surface_stress_averaged_over_directions_N_per_m": 2.6, "outer_atoms_move_out_from_slab_middle_A": [{"Ru": -0.4}, {"Ru": -0.34}]}, "ground_state": {"method": "r²SCAN", "program": "dft", "energy_above_hull_meV_per_atom": 0, "magnetic_order": "none"}, "notes_on_the_results": {"notes": ["Another cut of this face gives 2.56 J/m², as the mean of its two sides.", "Another cut of this face gives 2.45 J/m²."]}, "run_times": {"this_property": ["The learned potential PET-OMat, first guess at the structure, which DFT may not use (8 atoms): 7 s on 4 vCPUs (Intel Xeon).", "The learned potential PET-OMat, screening and relaxations of candidate slabs, 4 runs (at most 112 atoms): from 31 s (1 face) to 1.9 min (15 faces) on 16 vCPUs, summing to 3.7 min.", "r²SCAN relaxation in a fixed cell (16 atoms, 64 k-points, cell with vacuum, 5 steps): 44 s on 4 vCPUs (Intel Xeon 6975P-C).", "r²SCAN relaxation in a fixed cell (32 atoms, 40 k-points, cell with vacuum, 5 steps): 4 s on one H100 GPU.", "r²SCAN relaxation in a fixed cell, 5 runs (cell with vacuum): from 59 s (24 atoms, 40 k-points, 5 steps) to 2.1 min (24 atoms, 64 k-points, 7 steps) on 16 vCPUs, summing to 6.7 min.", "r²SCAN single point, 7 runs: from 27 s (8 atoms, 1,296 k-points) to 5.1 min (48 atoms, 48 k-points, cell with vacuum) on 4 vCPUs, summing to 21 min.", "r²SCAN single point, 5 runs: from 40 s (8 atoms, 1,512 k-points) to 1.9 min (24 atoms, 84 k-points, cell with vacuum) on 16 vCPUs (Intel Xeon), summing to 7.1 min.", "Together these used 6.2 vCPU-hours and 4 s of an H100.", "These runs were for 7 cuts of its faces together."]}}